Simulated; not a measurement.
{"material": "4 layers of InSe, stacked as AbbA CaaC BccB CbbC", "series": ["4 layers of InSe: the stacking changes"], "method": "Plane-wave PAW DFT in VASP, with static nuclei and a dipole correction, for a free-standing stack. It's relaxed in r²SCAN+rVV10 at 380 eV and 9×9 k-points, and again in each of rev-vdW-DF2, optB86b-vdW and LDA, on that method's own lattice. The lattice is the lone layer's. HSE06-D3(BJ) gives single points on the r²SCAN+rVV10 structures, at 350 eV and 6×6 k-points. Levels are generalised Kohn–Sham ones, on the mesh and the lines of symmetry, or for HSE06 on its mesh and at the main method's edges and valleys. Spin–orbit coupling is left out unless it's named, and starts with spin were tried in r²SCAN+rVV10. Each layer's type of structure is assumed, and it may never have been made in that form. The stacking is chosen, and keeps its threefold symmetry. It needn't be the lowest. The FFT grids are set by hand, so that compared runs share them, and VASP warns wherever one is under its accurate size.", "definitions": "A stacking's letters are its planes' sites from the bottom, with capitals for the anions and a space between layers. Two layers are parallel if the sites run the same way from the first plane of each to its second. The binding energy is against the layers alone on the same lattice, per area of one interface, and a spacing is between the facing planes of atoms. The potential's step is the electrostatic potential in the vacuum above less that below, and so is positive where the dipole points up. An electron's vacuum level is that much higher below than above. The polarisation is the dipole per area, which is ε₀ times the step. The moved electrons are those that cross the middle of a gap as the layers are put together.", "known_errors": ["Against measurements, r²SCAN+rVV10's mean absolute error, as a share of their mean, is 16% for the steps of BN's and four dichalcogenides' parallel stacks of 2 to 6 layers (chiefly Wang et al., arXiv:2108.07659, and Cao et al., arXiv:2407.20303; 14 values, mostly too low; 18% in changes between like cases, with 13 of 16 the right way; mark met); 0.3% for hexagonal layers' lattice constants, against their bulk crystals' (11 values, mostly too high; 2.2% in changes between like cases, with 53 of 53 the right way; mark met); 1.6% for the distances between layers' middles, against their bulk crystals' (13 values, mostly too high; 3.4% in changes between like cases, with 67 of 67 the right way; mark met). The marks are our own, and were set beforehand.", "r²SCAN+rVV10's steps are 10% off measured ones in bilayers and 20% in thicker stacks, for BN and dichalcogenides. It puts MoS₂'s above those of WS₂, MoSe₂ and WSe₂, where the one study of all four puts it lowest.", "The LDA has no long-range dispersion. Its binding energies in an early sample of bilayers differ from r²SCAN+rVV10's by 34% (144 cases, mostly below, and 50% at worst).", "Band edges and gaps weren't checked against measurements. These methods' gaps, HSE06's included, are usually under a free layer's quasiparticle gap."], "doubts": ["Some of these results are doubtful; see the notes after them."], "layers": [{"layer": "InSe", "structure": "of GaSe's type", "r²SCAN+rVV10": {"own_lattice_constant_A": 4.005, "strain_percent": 0.0, "size_of_its_own_step_V": 0.0}}], "each_layer_against_the_one_below": ["parallel", "parallel", "antiparallel"], "lattice_constant_A": {"r²SCAN+rVV10": 4.005, "rev-vdW-DF2": 4.035, "optB86b-vdW": 4.022, "LDA": 3.951}, "binding_energy_meV_per_A2": {"r²SCAN+rVV10": 14.86, "LDA": 10.07}, "spacings_from_the_bottom_A": {"r²SCAN+rVV10": [3.119, 3.112, 3.164], "rev-vdW-DF2": [3.01, 3.006, 3.083], "optB86b-vdW": [3.01, 3.006, 3.076], "LDA": [2.866, 2.87, 2.951]}, "potential's_step_mV": {"r²SCAN+rVV10": 0.9, "rev-vdW-DF2": 10.1, "optB86b-vdW": 12.2, "LDA": 19.9}, "methods_agree_on_its_sign": "too small to tell in some", "polarisation_pC_per_m": {"r²SCAN+rVV10": 0.008, "rev-vdW-DF2": 0.089, "optB86b-vdW": 0.108, "LDA": 0.176}, "rise_of_the_mean_potential_at_the_atoms_from_each_layer_to_the_next_mV": {"r²SCAN+rVV10": [15.2, 0.8, -15.0], "rev-vdW-DF2": [28.1, 5.3, -23.6], "rev-vdW-DF2 with spin–orbit coupling": [28.2, 5.4, -23.8], "optB86b-vdW": [27.5, 6.2, -22.0], "LDA": [33.0, 10.9, -23.5]}, "electrons_moved_up_across_each_gap_1e12_per_cm2": {"r²SCAN+rVV10": [-0.42, -0.3, 0.14]}, "gap_eV": {"r²SCAN+rVV10": 1.18, "rev-vdW-DF2": 0.608, "rev-vdW-DF2 with spin–orbit coupling": 0.59, "optB86b-vdW": 0.683, "LDA": 0.689, "HSE06": 1.512}, "valence_and_conduction_edges_against_the_vacuum_above_eV": {"r²SCAN+rVV10": [-5.724, -4.545], "rev-vdW-DF2": [-5.634, -5.026], "rev-vdW-DF2 with spin–orbit coupling": [-5.607, -5.017], "optB86b-vdW": [-5.607, -4.924], "LDA": [-5.547, -4.858], "HSE06": [-5.932, -4.42]}, "their_places": {"r²SCAN+rVV10": ["0.11 of the way from Γ to K, with 16%, 36%, 35% and 14% on the layers from the bottom", "Γ, with 21%, 31%, 29% and 19% on the layers from the bottom"], "rev-vdW-DF2 with spin–orbit coupling": ["0.15 of the way from Γ to K, with 17%, 36%, 33% and 14% on the layers from the bottom", "Γ, with 26%, 28%, 26% and 21% on the layers from the bottom"], "HSE06": ["0.11 of the way from Γ to K, with 15%, 36%, 35% and 14% on the layers from the bottom", "Γ, with 21%, 32%, 30% and 18% on the layers from the bottom"]}, "r²SCAN+rVV10_structure": {"cell_A": [[3.4685, -2.0026, 0.0], [3.4685, 2.0026, 0.0], [0.0, 0.0, 45.0]], "fractional_positions": {"Se": "0.0000 0.0000 0.1583; 0.0000 0.0000 0.2771; 0.6667 0.6667 0.3464; 0.6667 0.6667 0.4652; 0.3333 0.3333 0.5343; 0.3333 0.3333 0.6531; 0.6667 0.6667 0.7234; 0.6667 0.6667 0.8423", "In": "0.3333 0.3333 0.1867; 0.3333 0.3333 0.2487; 0.0000 0.0000 0.3748; 0.0000 0.0000 0.4368; 0.6667 0.6667 0.5627; 0.6667 0.6667 0.6247; 0.3333 0.3333 0.7519; 0.3333 0.3333 0.8138"}}, "notes_on_the_results": {"doubts": ["At HSE06's coarser settings r²SCAN+rVV10's step is -0.7 mV, in place of 0.9, so HSE06's isn't given."]}, "run_times": ["r²SCAN+rVV10 relaxation in VASP, 3 runs (4 atoms): 139 to 314 s each on 8 vCPUs (AMD EPYC, Intel Xeon).", "r²SCAN+rVV10 relaxation in VASP (16 atoms): 1,599 s on 16 vCPUs (Intel Xeon).", "r²SCAN+rVV10 single point and bands in VASP (16 atoms): 717 s on 32 vCPUs (AMD EPYC).", "rev-vdW-DF2 relaxation in VASP, 2 runs (4 atoms): 170 to 203 s each on 8 vCPUs (AMD EPYC).", "rev-vdW-DF2 relaxation in VASP (16 atoms): 686 s on 16 vCPUs (AMD EPYC).", "rev-vdW-DF2 single point and bands in VASP (16 atoms): 667 s on 16 vCPUs (AMD EPYC).", "rev-vdW-DF2 single point and bands with spin–orbit coupling in VASP (16 atoms): 1,462 s on 32 vCPUs (Intel Xeon).", "optB86b-vdW relaxation in VASP, 2 runs (4 atoms): 135 to 178 s each on 8 vCPUs (AMD EPYC).", "optB86b-vdW relaxation in VASP (16 atoms): 458 s on 16 vCPUs (Intel Xeon).", "optB86b-vdW single point and bands in VASP (16 atoms): 358 s on 16 vCPUs (AMD EPYC).", "LDA relaxation in VASP, 2 runs (4 atoms): 49 to 68 s each on 8 vCPUs (AMD EPYC).", "LDA relaxation in VASP (16 atoms): 716 s on 16 vCPUs (Intel Xeon).", "LDA single point and bands in VASP (16 atoms): 264 s on 16 vCPUs (Intel Xeon).", "r²SCAN+rVV10 single points with spin in VASP (16 atoms): 1,444 s on 16 vCPUs (AMD EPYC).", "r²SCAN+rVV10 single points of the layers, together and alone, in VASP (16 atoms): 949 s on 16 vCPUs (AMD EPYC).", "HSE06-D3(BJ) single point in VASP (16 atoms): 2,357 s on 32 vCPUs (AMD EPYC)."]}